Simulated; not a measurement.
{"formula": "BaTe2O6", "space_group": "Cmcm", "property": "surface energy and band edges", "of": {"face": "(0 0 1)", "terminations": ["half a plane of O, with Te at 0.33 Å beneath it as cut", "half a plane of O, with BaTeO2 at 1.51 Å beneath it as cut"]}, "method": {"name": "r²SCAN on a slab", "program": "dft"}, "notes": ["The cut leaves half of one plane on each side, and a face that ends in a whole plane can have very different values.", "The cut breaks 11.1 Ba–O (3.01 to 3.02 Å) and 8.3 Te–O (1.92 to 2.13 Å) bonds per nm², for the two new faces together.", "The slab's two sides differ, so its energy and stress are their means, and any pair of numbers is in the order of the terminations.", "The slab is bare and stoichiometric. A learned potential (PET-OMat) chose its cut and starting positions, from which r²SCAN relaxed it, with its middle held.", "The values leave out spin–orbit coupling.", "The remaining notes are on the crystal's structure and ground state.", "The gap in r²SCAN is typically 20 to 30% too narrow, by our tests."], "caution": "Some of these results are doubtful; see the notes after them.", "values": {"mean_surface_energy_J_per_m2": null, "ionisation_energy_eV": null, "electron_affinity_eV": null}, "structure": {"cell": {"a": 5.598, "b": 12.87, "c": 7.363}, "sites": [["Ba", "4c", 0, 0.2796, 0.25], ["Te", "4a", 0, 0, 0], ["Te", "4c", 0, 0.5852, 0.25], ["O", "4c", 0, 0.7272, 0.25], ["O", "4c", 0, 0.953, 0.25], ["O", "16h", 0.2362, 0.1051, 0.0449]], "relaxed_in": "r²SCAN", "starting_structure": "a calculated one from the Materials Project", "slab": {"atoms": 108, "thickness_A": 22.1, "surface_cell": {"a": 7.02, "b": 10.58, "gamma": 76.0}}}, "ground_state": {"method": "r²SCAN", "program": "dft", "energy_above_hull_meV_per_atom": 0, "magnetic_order": "none"}, "notes_on_the_results": {"notes": ["More than 3.5 Å below the face, neighbouring atoms move 0.5 Å against each other as the slab relaxes, so it may no longer be a piece of this crystal. So its figures are unreliable, and none is given as a value."], "on_the_method": {"known_error": "None applies, since it gives no value."}}, "run_times": {"this_property": ["The learned potential PET-OMat, first guess at the structure, which DFT may not use (18 atoms): 8 s on 4 vCPUs (Intel Xeon).", "The learned potential PET-OMat, screening and relaxations of candidate slabs, 3 runs (at most 128 atoms): from 96 s (1 face) to 13 min (13 faces) on 16 vCPUs, summing to 20 min.", "r²SCAN relaxation in a fixed cell, 2 runs (cell with vacuum, 11 steps): 5 s (54 atoms, 9 k-points) and 7 s (72 atoms, 6 k-points) on one H100 GPU.", "r²SCAN relaxation in a fixed cell, 4 runs (cell with vacuum): from 20 s (36 atoms, 9 k-points, 8 steps) to 2.5 min (108 atoms, 6 k-points, 12 steps) on 16 vCPUs (AMD EPYC), summing to 4.4 min.", "r²SCAN single point, 8 runs: from 13 s (54 atoms, 9 k-points, cell with vacuum) to 9.3 min (108 atoms, 48 k-points, cell with vacuum) on 16 vCPUs (AMD EPYC), summing to 14 min.", "r²SCAN single point, 6 runs: from 5 s (18 atoms, 45 k-points) to 45 s (54 atoms, 4 k-points, cell with vacuum) on 4 vCPUs (AMD EPYC), summing to 2.3 min.", "r²SCAN single point with band energies, 3 runs (cell with vacuum): from 44 s (72 atoms, 9 k-points, bands at 16 k-points) to 3.3 min (108 atoms, 6 k-points, bands at 17 k-points) on 16 vCPUs (AMD EPYC), summing to 4.8 min.", "r²SCAN single point with band energies, 2 runs (18 atoms, bands at 1 k-point): 9 s (36 k-points) and 10 s (45 k-points) on 4 vCPUs (AMD EPYC).", "HSE06 single point with band energies (18 atoms, 45 k-points, bands at 2 k-points): 26 s on 16 vCPUs (AMD EPYC).", "HSE06 single point, 2 runs (cell with vacuum): 5.4 min (36 atoms, 6 k-points) and 28 min (54 atoms, 4 k-points) on 16 vCPUs (AMD EPYC).", "Together these used 21 vCPU-hours and 11 s of an H100.", "These runs were for 3 cuts of its faces together."]}}